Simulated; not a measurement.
{"formula": "ErPS", "space_group": "Pnma", "property": "band gap", "method": {"name": "HSE06, without phonons or spin–orbit coupling", "program": "our DFT code", "known_error": "In our tests on six semiconductors with 4f electrons in the core, HSE06's gap was narrower than the measured one, mostly an edge of absorption, by 0.35 eV on average and by up to 0.6."}, "notes": ["Real 4f levels can lie within the gap, and absorb light below it.", "Coordinates of k are in the reciprocal axes of the conventional cell.", "The remaining notes are on the crystal's structure and ground state.", "Er is calculated as trivalent, with its 4f electrons held in the core, so their moment and levels are left out. Its PAW file is pslibrary's, regenerated with an added f projector that was set by agreement with VASP."], "caution": "The crystal's structure or ground state is in some doubt; see the notes after the results.", "structure": {"cell": {"a": 5.305, "b": 5.275, "c": 16.562}, "sites": [["Er", "4c", 0.0124, 0.25, 0.1464], ["Er", "4c", 0.4853, 0.25, 0.8618], ["P", "8d", 0.208, 0.5364, 0.9974], ["S", "4c", 0.009, 0.25, 0.3156], ["S", "4c", 0.4867, 0.25, 0.6889]], "relaxed_in": "r²SCAN", "starting_structure": "a calculated one from the Materials Project"}, "values": {"band_gap_eV": 0.68, "gap_type": "direct", "valence_top_at": "zone-boundary point k = (0.5, 0, 0)", "conduction_bottom_at": "zone-boundary point k = (0.5, 0, 0)", "least_direct_gap_eV": 0.68}, "ground_state": {"method": "r²SCAN", "program": "our DFT code", "energy_above_hull_meV_per_atom": 0, "band_gap_eV": 0.33, "magnetic_order_without_4f_moments": "none"}, "notes_on_the_results": {"notes": ["The valence bands are as high at the zone-boundary point k = (0.5, 0, 0.5), to within 0.01 eV.", "The remaining notes are on the crystal's structure and ground state.", "Learned potentials relaxed some other structures of this formula and put them higher, and DFT didn't calculate them, so one may still be lower."]}, "run_times": {"this_property": ["Our DFT code, HSE06 single point with band energies (24 atoms, 36 k-points, bands at 4 k-points): 3.3 min on 32 vCPUs (AMD EPYC)."]}}